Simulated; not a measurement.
{"formula": "V2IrSi", "space_group": "Immm", "property": "Mössbauer parameters", "of": {"nucleus": "193Ir"}, "method": {"name": "r²SCAN", "program": "dft", "known_error": "These runs use's own PAW data, which differ from the ground state's."}, "notes": ["Spin–orbit coupling is left out, which can move the gradients at and beside Ir. In our tests it moved some heavy elements' by next to nothing, and Bi's in Bi₂Se₃ by over half."], "structure": {"cell": {"a": 3.013, "b": 4.006, "c": 8.508}, "sites": [["V", "4i", 0, 0, 0.2523], ["Ir", "2b", 0, 0.5, 0.5], ["Si", "2d", 0.5, 0, 0.5]], "relaxed_in": "r²SCAN", "starting_structure": "a calculated one from the Alexandria database"}, "values": {"sites": {"Ir": {"isomer_shift_mm_per_s": 0.5, "quadrupole_splitting_mm_per_s": 5.68, "Vzz_1e21_V_per_m2": 36.4, "asymmetry": 0.26, "Vzz_axis": "along a"}}}, "ground_state": {"method": "r²SCAN", "program": "dft", "energy_above_hull_meV_per_atom": 100, "magnetic_order": "none"}, "notes_on_the_results": {"notes": ["The parameters are for atoms at rest. Velocities are for the γ ray of 73 keV. The splitting has the sign of eQVzz, for the ground level's tabulated quadrupole moment Q of +751 mb (Stone, IAEA, INDC(NDS)-0833, 2021).", "By Löwdin's projections in the DFT code, Ir's d orbitals hold 8.01 electrons, and dxy + dx²−y² − (dxz + dyz)/2 − dz² is +0.07, with z along the axis of Vzz. These counts move charge from anions to cations, so they compare only between sites with like neighbours, and to about 0.03 electron. A positive imbalance makes Vzz more positive, but uneven p orbitals, which aren't counted, often outweigh it.", "The isomer shift is against Ir metal, from the density at the nucleus by a straight line that is fitted to the measured shifts of 7 sites. So few sites make the known error itself unsure, and five of them are complex ions, which we calculated in salts of our own choice."]}, "run_times": {"this_property": ["r²SCAN single point with electric field gradients (4 atoms, 19,773 k-points): 3.5 min on 4 vCPUs (Intel Xeon).", "r²SCAN single point with electric field gradients on a coarser k-mesh as a check (4 atoms, 8,192 k-points): 1.9 min on 4 vCPUs (Intel Xeon).", "r²SCAN single point (4 atoms, 4,320 k-points): 28 s on 4 vCPUs (AMD EPYC).", "Together these used 24 vCPU-minutes."]}}